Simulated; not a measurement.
{"formula": "CuTaS3", "space_group": "Pnma", "property": "dielectric response", "method": {"name": "r²SCAN perturbation theory, at 0 K", "program": "dft"}, "notes": ["In our tests on crystals that have gaps under 1.5 eV and no Pb or Bi, the electronic permittivity was up to 40% off.", "Our six compounds of Cu had electronic permittivities 15 to 38% too high.", "The indices and the reflectance, at normal incidence, hold well below the gap and above the vibrations, and the polarisability is by Clausius and Mossotti's relation. A single permittivity is a mean over directions, and the single index and the reflectance follow from the mean electronic permittivity. The principal indices are listed lowest first, and the birefringence is their spread.", "Tensors have x along a and y in the plane of a and b, and a Born tensor is that of the atom at its site's listed position, with a row for each direction of the field. An element's sites are numbered in the structure's order.", "The listed frequencies are harmonic, at Γ and transverse, with each degenerate set given once. Stability away from Γ wasn't calculated.", "The values leave out spin–orbit coupling.", "The remaining notes are on the crystal's structure and ground state.", "r²SCAN puts Cu's and Ag's filled d levels too high, so such a compound's gap is typically 0.6 to 1.1 eV too narrow, and can close."], "caution": "Some of these results are doubtful; see the notes after them.", "structure": {"cell": {"a": 9.555, "b": 3.509, "c": 11.871}, "sites": [["Cu", "4c", 0.2289, 0.25, 0.2138], ["Ta", "4c", 0.3937, 0.25, 0.8679], ["S", "4c", 0.2765, 0.25, 0.4011], ["S", "4c", 0.4196, 0.25, 0.0985], ["S", "4c", 0.4164, 0.25, 0.6765]], "relaxed_in": "r²SCAN", "starting_structure": "a measured one from the Crystallography Open Database"}, "values": {"static_permittivity": 20.1, "electronic_permittivity": 10.5, "ionic_permittivity": 9.56, "refractive_index": 3.24, "principal_refractive_indices": [2.752, 3.05, 3.831], "birefringence": 1.08, "reflectance_below_the_gap": 0.279, "electronic_polarisability_Å3_per_formula_unit": 18.1, "static_permittivity_tensor": [[10.3, 0, 0], [0, 40.9, 0], [0, 0, 9.02]], "electronic_permittivity_tensor": [[9.3, 0, 0], [0, 14.7, 0], [0, 0, 7.57]], "born_charges_e": [{"site": "Cu", "mean": 0.03, "tensor": [[0.31, 0, 0.05], [0, -0.37, 0], [-0.3, 0, 0.15]]}, {"site": "Ta", "mean": 4.85, "tensor": [[2.64, 0, 1.2], [0, 8.44, 0], [0.2, 0, 3.45]]}, {"site": "S1", "mean": -1.7, "tensor": [[-0.96, 0, -0.12], [0, -3.75, 0], [-0.11, 0, -0.39]]}, {"site": "S2", "mean": -2.23, "tensor": [[-1.56, 0, -0.48], [0, -3.72, 0], [-0.28, 0, -1.43]]}, {"site": "S3", "mean": -0.94, "tensor": [[-0.43, 0, -0.54], [0, -0.61, 0], [0.17, 0, -1.79]]}], "infrared_active_frequencies_cm-1": [69, 76, 99, 99, 108, 159, 167, 171, 233, 238, 254, 257, 268, 269, 272, 277, 343, 351, 375, 375, 424, 428], "permittivity_that_each_adds": [0.01, 0.05, 0.02, 2.68, 0.01, 0.0, 5.73, 0.02, 0.04, 0.01, 0.13, 0.24, 0.0, 0.32, 0.0, 0.02, 0.16, 0.0, 0.02, 0.0, 0.1, 0.0], "other_optical_frequencies_cm-1": [31, 45, 45, 56, 59, 82, 84, 99, 99, 100, 105, 121, 162, 165, 179, 209, 211, 229, 233, 256, 266, 267, 268, 271, 276, 277, 277, 277, 279, 351, 351, 379, 381, 423, 430], "highest_polar_longitudinal_frequency_cm-1": 433}, "ground_state": {"method": "r²SCAN", "program": "dft", "energy_above_hull_meV_per_atom": 0, "magnetic_order": "none"}, "notes_on_the_results": {"notes": ["The k-mesh may be coarse for the vibrations. It wasn't refined further, since a small error in their forces would change the static permittivity by under 4%.", "The least direct gap is only 0.64 eV in r²SCAN, whose gaps are usually too narrow, so the electronic permittivity and the figures that grow with it may be too large. In our tests r²SCAN's ε∞ was 7% above measurement in GaAs, but 29% in Cu₂O, whose band edge has d states.", "Of the 9.56 that the ions add to the mean permittivity, 5.73 comes from the vibration at 167 cm⁻¹ (kinetic energy 83% S and 12% Ta) and 2.68 from that at 99 cm⁻¹ (56% Cu, 32% Ta and 12% S). The polar vibrations' mean frequency, weighted by what each adds and taken over inverse squares, is 138 cm⁻¹.", "The lowest optical vibration's kinetic energy is 50% Ta, 25% Cu and 25% S, and the highest one's 87% S and 11% Ta.", "The structure's symmetry forbids piezoelectricity."], "on_the_method": {"known_error": "In our tests against measurements, in r²SCAN, electronic permittivities over 5, in transition metals' compounds, were typically 16% too high (12 crystals), and static ones from 20 to 40 were 16% off (20, mostly measured at room temperature)."}}, "run_times": {"this_property": ["r²SCAN DFPT Γ-point phonons, permittivity and Born charges with their ground state (20 atoms, 96 k-points, 480-point k-mesh for the density and further k-points of its own for the field's response): 6.2 min on 16 vCPUs (AMD EPYC)."]}}